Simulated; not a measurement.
{"material": "amorphous SiO₂/largely crystalline HfO₂ with an oxide layer of 75% Tl and 25% Ti", "family": "dipole layers between amorphous silica and largely crystalline hafnia", "design": {"dopant": "Tl", "codopant": "Ti", "share": 25}, "added_cations_1e14_per_cm2": {"Ti": 1.81, "Tl": 5.44}, "method": "Learned potentials made this structure. NEP89 quenched the two films, and PET-MAD relaxed them, and then, with every mass set to 25 u, melted the middle of the stack at 5000 K, held it at 3200 K for 4.5 ps, cooled it to 1400 K in 9 ps and then to 100 K, and relaxed it. r²SCAN at 500 eV (PAW, Γ point, dipole correction) then relaxed it for up to 12 steps, towards 0.12 eV/Å. Atoms tagged 0 stayed where the potentials put them, and those tagged 2 moved as one body. The undoped stacks' and crystalline oxides' values were calculated beforehand in the DFT code, with the same PAW files. A threshold shift is the vacuum step of a blank, which is the same stack with a layer of HfO₂, less this stack's.", "check_against_measurements": "This method missed its check: for six elements, differences between mean shifts were 0.32 V off, where 0.25 was allowed and predicting no change gives 0.44. That supports a large change's direction, and not its size. The other quantities are unchecked. Measured with Ti alone, in other stacks: about +0.25 V for 1 nm of its oxide (Maeng et al., Applied Physics Letters 96, 082905, 2010). No measured shift was compared for Tl.", "limits": "There is no silicon channel, gate metal or fixed charge, and the layer was put at the interface by hand. The potentials have no explicit long-range electrostatics. PET-MAD's energies favour large dipoles more than r²SCAN's do, so it probably exaggerates differences between layers. The slab's free faces can set its gap. The melt's height is fixed by an assumed volume for each oxide, which the added thickness mostly repeats.", "note": "This is one small glass. Its step scatters from glass to glass by 0.6 to 1.2 V, depending on the layer, so only the mean of many is a prediction. A state's shares are as the DFT code divides it among the atoms, and another division would give other shares.", "zero_of_the_shifts": "The blank only adds HfO₂ to HfO₂, which should shift nothing, yet its vacuum step lies 0.26 ± 0.05 V from that of the stack with no layer, for an unknown cause. So the zero of these shifts is unsure by about that much, and those from the blank were mostly more negative than the measured ones.", "threshold_shift_of_all_cells_V": {"mean": -0.962, "standard_error": 0.072, "cells": 125, "mean_from_the_stack_with_no_layer": -0.69}, "r2SCAN": {"vacuum_step_hafnia_less_silica_eV": -0.189, "slab_gap_eV": 2.773, "highest_filled_state_shares": {"Si": 0.01, "O": 0.55, "Hf": 0.03, "Tl": 0.4, "Ti": 0.01}, "lowest_empty_state_shares": {"Si": 0.02, "O": 0.22, "Hf": 0.02, "Tl": 0.08, "Ti": 0.66}, "threshold_shift_V": -1.677, "largest_force_left_eV_per_angstrom": 0.112, "dopants": {"Ti": {"effective_coordination_number": 4.64, "oxygen_bond_angstrom": 1.897, "share_of_its_oxygens_on_Si": 0.6, "share_of_its_oxygens_on_Hf": 0.4}, "Tl": {"effective_coordination_number": 4.61, "oxygen_bond_angstrom": 2.688, "share_of_its_oxygens_on_Si": 0.68, "share_of_its_oxygens_on_Hf": 0.32}}, "Si_O_Si_bridges": 44, "oxygens_on_one_Si": 8, "O_O_bonds": 0}, "structure_from_the_learned_potentials": {"cell_angstrom": [10.5, 10.5, 29.0], "elements": "Si O O O O Si O Si O O O O O O O O Si O O O O Si Si O Si Si Si Si O O O O O O O O O Si O O O Si Si O O O Si O Si Si Si Si O O Si O O O O O O O Si Si O O Si Si O Si O O O O O O O Hf O O O O O O Hf Hf Hf Hf Hf Hf Hf O O Hf Hf Hf Hf Hf Hf Hf Hf Hf Hf O O O O O Hf O O O Hf O O Hf O O O O O O O O O O O O O Hf O O Hf O O O O O Hf O O O O O O O Tl O Ti Tl Tl O Tl O Tl O Ti O Tl", "tags": "000001100110010111111111100010001000000110111110011101001001010011111110221112121112121112222121111112212212211121221112221222122211222211122112111111111111111", "positions_angstrom": [[9.438, 1.567, 7.32], [3.667, 6.087, 7.479], [10.252, 8.343, 5.699], [7.912, 2.169, 7.472], [0.241, 3.894, 8.601], [3.978, 5.44, 13.479], [5.258, 1.486, 14.131], [0.986, 3.529, 7.227], [6.335, 0.138, 7.234], [6.87, 5.451, 11.218], [3.485, 8.365, 13.395], [3.45, 8.221, 9.002], [4.907, 9.695, 5.342], [1.303, 1.969, 10.878], [9.073, 8.654, 8.198], [1.302, 3.909, 12.541], [1.562, 5.399, 12.007], [6.728, 0.329, 11.496], [1.126, 5.536, 10.435], [6.075, 9.075, 13.466], [5.256, 6.464, 13.586], [6.315, 6.799, 10.551], [7.236, 10.102, 12.891], [3.211, 5.593, 11.998], [10.273, 5.033, 9.663], [6.342, 1.71, 7.589], [2.511, 9.424, 8.412], [1.383, 8.343, 5.902], [1.769, 7.828, 15.944], [2.467, 2.821, 7.35], [5.47, 8.047, 7.282], [5.261, 2.635, 6.773], [8.276, 4.468, 13.216], [9.355, 0.16, 6.539], [1.267, 4.969, 6.553], [10.402, 2.577, 6.464], [9.43, 6.233, 8.939], [3.481, 10.419, 5.754], [10.253, 1.352, 8.714], [1.779, 10.306, 9.514], [5.386, 6.319, 9.297], [2.72, 5.62, 6.232], [4.405, 2.362, 13.127], [7.399, 2.854, 11.198], [5.994, 1.78, 9.216], [5.326, 7.747, 11.398], [1.368, 2.281, 12.51], [7.583, 8.795, 5.954], [6.082, 9.27, 6.419], [6.296, 1.75, 10.843], [5.006, 7.971, 12.976], [9.034, 7.695, 9.486], [2.229, 6.995, 5.469], [10.144, 0.026, 11.048], [9.071, 9.065, 6.61], [2.196, 9.582, 5.184], [0.235, 1.722, 13.456], [1.453, 8.596, 7.508], [3.56, 4.339, 5.566], [7.508, 7.723, 10.006], [3.37, 10.364, 7.394], [10.027, 8.023, 10.718], [4.518, 7.212, 8.291], [3.714, 2.834, 6.253], [8.524, 9.147, 12.523], [9.312, 4.419, 10.777], [10.057, 9.154, 11.924], [7.962, 4.292, 11.676], [2.858, 1.885, 13.058], [0.585, 0.803, 10.011], [4.902, 2.24, 11.55], [3.457, 1.497, 5.323], [0.259, 9.834, 21.79], [3.763, 2.06, 21.998], [1.715, 5.941, 19.17], [7.676, 0.543, 14.097], [5.292, 0.72, 19.868], [7.262, 0.588, 23.378], [5.541, 3.517, 19.832], [7.258, 9.833, 21.791], [0.136, 8.413, 18.117], [2.011, 3.512, 20.202], [3.559, 3.439, 18.147], [5.51, 6.994, 23.809], [7.32, 4.793, 19.579], [3.761, 0.586, 23.377], [9.022, 2.192, 18.195], [7.172, 10.356, 19.736], [2.179, 7.57, 18.007], [2.01, 8.425, 22.274], [9.01, 3.178, 22.294], [9.008, 4.552, 23.763], [2.011, 1.738, 23.814], [8.808, 7.666, 18.569], [5.51, 8.424, 22.274], [0.276, 10.027, 19.6], [1.928, 2.15, 18.618], [5.237, 2.068, 18.155], [5.497, 7.49, 18.601], [3.782, 4.845, 19.547], [3.666, 10.075, 19.66], [7.259, 5.844, 23.388], [3.759, 5.845, 23.388], [5.428, 8.717, 20.178], [9.009, 6.993, 23.809], [5.508, 9.799, 23.741], [0.413, 0.88, 18.013], [2.008, 4.552, 23.763], [5.511, 3.176, 22.295], [3.838, 8.78, 18.056], [5.504, 5.999, 19.954], [1.943, 0.73, 20.078], [0.26, 5.844, 23.387], [7.182, 6.427, 18.109], [3.758, 4.584, 21.809], [0.261, 0.588, 23.377], [9.096, 0.659, 19.743], [8.458, 1.735, 16.316], [9.179, 6.01, 19.635], [0.259, 4.586, 21.808], [5.51, 4.552, 23.762], [7.26, 4.586, 21.808], [2.024, 8.642, 19.945], [0.26, 2.063, 21.998], [9.013, 9.797, 23.742], [2.009, 6.994, 23.807], [5.787, 0.385, 16.692], [3.76, 7.308, 21.992], [0.259, 7.307, 21.99], [9.01, 8.423, 22.274], [7.223, 8.939, 18.277], [9.002, 3.45, 20.193], [2.012, 3.176, 22.294], [9.011, 1.736, 23.816], [7.26, 7.307, 21.991], [7.262, 2.062, 22.0], [7.948, 3.939, 17.95], [7.158, 1.551, 18.649], [0.222, 4.686, 19.733], [5.513, 1.737, 23.816], [2.011, 9.799, 23.742], [2.894, 5.953, 14.536], [9.011, 8.708, 20.198], [3.755, 9.833, 21.789], [0.846, 6.41, 13.022], [0.631, 8.91, 13.097], [10.082, 10.465, 15.191], [4.513, 3.931, 13.578], [6.668, 1.401, 15.574], [8.835, 6.739, 14.037], [3.533, 10.451, 15.519], [3.898, 6.296, 18.027], [6.86, 4.931, 15.879], [3.47, 0.934, 18.037], [10.023, 3.587, 14.834], [5.878, 2.895, 16.412], [1.936, 7.58, 14.149], [0.322, 3.446, 18.168], [3.733, 3.952, 9.822]]}, "structure_after_r2SCAN": {"cell_angstrom": [10.5, 10.5, 29.0], "elements": "Si O O O O Si O Si O O O O O O O O Si O O O O Si Si O Si Si Si Si O O O O O O O O O Si O O O Si Si O O O Si O Si Si Si Si O O Si O O O O O O O Si Si O O Si Si O Si O O O O O O O Hf O O O O O O Hf Hf Hf Hf Hf Hf Hf O O Hf Hf Hf Hf Hf Hf Hf Hf Hf Hf O O O O O Hf O O O Hf O O Hf O O O O O O O O O O O O O Hf O O Hf O O O O O Hf O O O O O O O Tl O Ti Tl Tl O Tl O Tl O Ti O Tl", "tags": "000001100110010111111111100010001000000110111110011101001001010011111110221112121112121112222121111112212212211121221112221222122211222211122112111111111111111", "positions_angstrom": [[9.438, 1.567, 7.32], [3.667, 6.087, 7.479], [10.252, 8.343, 5.699], [7.912, 2.169, 7.472], [0.241, 3.894, 8.601], [3.856, 5.535, 13.425], [5.168, 1.564, 13.971], [0.986, 3.529, 7.227], [6.335, 0.138, 7.234], [6.858, 5.496, 11.229], [3.38, 8.455, 13.237], [3.45, 8.221, 9.002], [4.907, 9.695, 5.342], [1.252, 2.001, 10.845], [9.073, 8.654, 8.198], [1.208, 3.975, 12.487], [1.484, 5.458, 11.953], [6.619, 0.375, 11.473], [1.088, 5.564, 10.376], [5.974, 9.124, 13.43], [5.138, 6.544, 13.513], [6.292, 6.82, 10.536], [7.127, 10.158, 12.873], [3.123, 5.667, 11.93], [10.239, 5.021, 9.651], [6.342, 1.71, 7.589], [2.511, 9.424, 8.412], [1.383, 8.343, 5.902], [1.512, 8.013, 15.756], [2.467, 2.821, 7.35], [5.47, 8.047, 7.282], [5.261, 2.635, 6.773], [8.275, 4.541, 13.207], [9.355, 0.16, 6.539], [1.267, 4.969, 6.553], [10.402, 2.577, 6.464], [9.43, 6.233, 8.939], [3.481, 10.419, 5.754], [10.253, 1.352, 8.714], [1.773, 10.308, 9.514], [5.374, 6.303, 9.29], [2.72, 5.62, 6.232], [4.291, 2.465, 13.028], [7.316, 2.896, 11.243], [5.982, 1.806, 9.2], [5.3, 7.802, 11.335], [1.267, 2.348, 12.466], [7.583, 8.795, 5.954], [6.082, 9.27, 6.419], [6.222, 1.806, 10.83], [4.907, 8.044, 12.894], [9.006, 7.689, 9.474], [2.229, 6.995, 5.469], [10.077, 0.052, 11.0], [9.071, 9.065, 6.61], [2.196, 9.582, 5.184], [0.133, 1.777, 13.395], [1.453, 8.596, 7.508], [3.56, 4.339, 5.566], [7.472, 7.731, 9.95], [3.37, 10.364, 7.394], [9.957, 8.041, 10.726], [4.518, 7.212, 8.291], [3.714, 2.834, 6.253], [8.421, 9.209, 12.491], [9.264, 4.396, 10.743], [9.948, 9.204, 11.893], [7.934, 4.326, 11.681], [2.758, 1.967, 13.005], [0.571, 0.805, 10.003], [4.799, 2.331, 11.455], [3.457, 1.497, 5.323], [-0.08, 10.246, 21.538], [3.424, 2.472, 21.747], [1.414, 6.318, 18.981], [7.547, 0.603, 14.075], [4.956, 1.116, 19.632], [6.923, 1.0, 23.127], [5.214, 3.913, 19.586], [6.919, 10.246, 21.54], [-0.167, 8.792, 17.876], [1.683, 3.895, 19.951], [3.247, 3.827, 17.905], [5.171, 7.407, 23.558], [6.993, 5.201, 19.338], [3.422, 0.999, 23.126], [8.717, 2.561, 18.035], [6.836, 10.728, 19.49], [1.867, 7.919, 17.821], [1.671, 8.838, 22.023], [8.672, 3.591, 22.043], [8.67, 4.965, 23.512], [1.673, 2.15, 23.562], [8.494, 8.051, 18.303], [5.172, 8.837, 22.023], [-0.045, 10.408, 19.358], [1.613, 2.54, 18.373], [4.922, 2.456, 17.936], [5.182, 7.866, 18.363], [3.458, 5.228, 19.309], [3.344, 10.468, 19.411], [6.921, 6.257, 23.137], [3.421, 6.257, 23.137], [5.106, 9.121, 19.923], [8.671, 7.406, 23.558], [5.17, 10.211, 23.49], [0.09, 1.261, 17.778], [1.669, 4.965, 23.512], [5.172, 3.589, 22.044], [3.506, 9.15, 17.816], [5.183, 6.399, 19.725], [1.621, 1.123, 19.824], [-0.079, 6.256, 23.136], [6.858, 6.8, 17.861], [3.419, 4.997, 21.558], [-0.078, 1.0, 23.126], [8.778, 1.033, 19.531], [8.226, 2.067, 16.14], [8.866, 6.399, 19.361], [-0.08, 4.998, 21.556], [5.171, 4.965, 23.511], [6.922, 4.999, 21.557], [1.696, 9.036, 19.717], [-0.078, 2.475, 21.747], [8.674, 10.21, 23.491], [1.67, 7.406, 23.556], [5.549, 0.66, 16.578], [3.422, 7.72, 21.741], [-0.08, 7.72, 21.739], [8.672, 8.836, 22.023], [6.91, 9.305, 18.038], [8.679, 3.85, 19.949], [1.673, 3.589, 22.043], [8.672, 2.149, 23.565], [6.921, 7.72, 21.74], [6.923, 2.475, 21.748], [7.603, 4.295, 17.73], [6.844, 1.943, 18.461], [-0.102, 5.082, 19.501], [5.174, 2.149, 23.565], [1.672, 10.212, 23.491], [2.763, 6.075, 14.453], [8.683, 9.085, 19.938], [3.417, 10.245, 21.538], [0.736, 6.495, 12.908], [0.539, 8.994, 13.052], [9.865, 10.624, 15.157], [4.389, 4.022, 13.494], [6.472, 1.618, 15.451], [8.868, 6.819, 14.092], [3.351, 10.613, 15.389], [3.581, 6.666, 17.807], [6.643, 5.156, 15.655], [3.151, 1.317, 17.777], [9.99, 3.673, 14.81], [5.59, 3.142, 16.165], [1.805, 7.71, 14.006], [-0.01, 3.838, 17.941], [3.639, 4.009, 9.79]]}, "run_times": ["melt and quench of 2 cells with the learned potential PET-MAD, 64 runs (159 atoms): 1,997 to 5,311 s each on 4 vCPUs (AMD EPYC, Intel Xeon).", "r²SCAN relaxation, 125 runs (159 atoms): 112 to 1,273 s each on 16 vCPUs (AMD EPYC, Intel Xeon).", "HSE06 single point, 4 runs (159 atoms): 459 to 720 s each on 16 vCPUs (AMD EPYC)."]}